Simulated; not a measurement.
{"formula": "GaSb", "space_group": "F-43m", "property": "a dopant's or impurity's charge states, levels and formation energy", "of": {"defect": "interstitial N"}, "series": ["Guests between the atoms in GaSb (F-43m)", "N between the atoms in different crystals"], "results": {"r²SCAN+rVV10": {"method": {"name": "r²SCAN+rVV10 supercell at one k-point, searched from several starting structures in PBEsol, corrected for its size, and set against HSE06's band edges, with the energies of the states that are stable or nearly so from a larger supercell of 128 atoms at four k-points", "program": "VASP 6.6.1 for the supercells and the alignment of the band edges, and our DFT code for the host's permittivities, gap in HSE06 and competing phases, with our own scripts for the search, the relaxations and the size correction", "known_error": "As it's run here, against 10 measured levels of interstitials (all in Si or Ge), this method was 0.08 eV off on average, or 7% of the gap (18% at worst), where guessing mid-gap is 27% off. Any that it didn't find in the gap (2) count as at its edge. That passed our mark. The tests of the method as it's run here weren't blind: the calculation, and our rules for which values count, were refined after results on those cases had been seen, though nothing was fitted to them. Localised holes have come out as much as 0.8 eV too deep, which for Zn in Ga₂O₃ was 108% of the measured depth. Formation energies were checked only for 8 interstitial 3d metals in Si, and were 0.43 eV (16%) from measured ones on average, and mostly too low.", "formation_energies": "They are VASP's, all raised by 0.11 eV, which is our DFT code's difference from it on single points at a charge of −1, each with its own elements. That is because VASP's PAW files here are lighter."}, "values": {"host_band_gap_in_HSE06_eV": 0.88, "stable_charges": [0, -1], "further_charges_may_be_stable": true, "transition_levels": [{"charges": "0/-1", "rests_on": "the carrier's orbital in the distorted cell without it, which avoids self-interaction", "above_valence_band_eV": 0.35, "below_conduction_band_eV": 0.53, "kind": "hole localised at the defect"}], "formation_energy_with_fermi_level_at_valence_band_top_eV": {"0": 3.65, "-1": 4.0}, "formation_energy_with_fermi_level_in_mid_gap_eV": 3.56, "growth_for_these_energies": {"favours_the_defect": "most", "chemical_potentials_from_elements_at_0_K_eV": {"N": -1.03}, "in_equilibrium_with": ["N₂ gas at 1000 K and 1 bar"]}, "unpaired_electrons": {"0": 1, "-1": 0}}, "bader_charges": {"method": "Bader's partition of r²SCAN+rVV10's density in our DFT code, on VASP's structures and spins, in units of e. They are usually much smaller than formal charges.", "by_the_cell's_charge": {"−1": {"guest": -1.48, "nearest_neighbours": [{"element": "Ga", "count": 2, "mean_charge": 0.77, "in_the_perfect_crystal": 0.37}, {"element": "Sb", "count": 1, "mean_charge": 0.14, "in_the_perfect_crystal": -0.37}]}}}, "second_code": {"method": "Our DFT code repeated the stable states in r²SCAN+rVV10 as single points on VASP's structures and spins, with its own PAW files and its own energies of the elements. It then searched each for a lower electronic state, with the spin free and the atoms held. The structures, the band edges, any change in a larger supercell and any hydrogen-like estimate are taken from the first calculation, so those aren't checked. For a localised carrier only the closed shell at its structure was repeated, since its energy is taken from that.", "levels_above_valence_band": {"(0/−1)": {"VASP_eV": 0.35, "dft_eV": 0.35, "difference_as_percent_of_the_gap": 0.0}}, "formation_energy_from_the_elements_in_mid_gap": {"VASP_eV": 2.42, "dft_eV": 2.53, "difference_as_percent": 4.6}, "search_by_charge": {"−1": "It found no state more than 0.05 eV lower."}}}, "HSE06": {"method": {"name": "HSE06 supercell at one k-point, with the atoms relaxed from where r²SCAN+rVV10 left them after a search in PBEsol, and corrected for its size, with r²SCAN+rVV10's changes of energy in a larger supercell of 128 atoms at four k-points", "program": "Our DFT code, after the semilocal runs in VASP 6.6.1, with our own scripts for the search, the relaxations and the size correction", "known_error": "As it's run here, against 9 measured levels of interstitials (all in Si or Ge), this method was 0.13 eV off on average, or 12% of the gap (28% at worst), where guessing mid-gap is 26% off. Any that it didn't find in the gap (2) count as at its edge. That missed our pass mark, since it lacked over a fifth of the levels. It gave no value for 1 more. The tests of the method as it's run here weren't blind: the calculation, and our rules for which values count, were refined after results on those cases had been seen, though nothing was fitted to them. It usually binds a localised hole less deeply than the study in r²SCAN does."}, "values": {"host_band_gap_eV": 0.88, "stable_charges": [0, -1], "further_charges_may_be_stable": true, "transition_levels": [{"charges": "0/-1", "above_valence_band_eV": 0.36, "below_conduction_band_eV": 0.52}]}}, "DD-RSH-CAM": {"method": {"name": "DD-RSH-CAM supercell at one k-point, with the atoms relaxed from where r²SCAN+rVV10 left them after a search in PBEsol, and corrected for its size, with r²SCAN+rVV10's changes of energy in a larger supercell of 128 atoms at four k-points", "program": "Our DFT code, after the semilocal runs in VASP 6.6.1, with our own scripts for the search, the relaxations and the size correction", "known_error": "As it's run here, against 9 measured levels of interstitials (all in Si or Ge), this method was 0.23 eV off on average, or 20% of the gap (54% at worst), and mostly too high, where guessing mid-gap is 26% off. Any that it didn't find in the gap (2) count as at its edge. That missed our pass mark, since it lacked over a fifth of the levels. It gave no value for 1 more. The tests of the method as it's run here weren't blind: the calculation, and our rules for which values count, were refined after results on those cases had been seen, though nothing was fitted to them. Localised holes have come out over 1 eV too deep, which for Li in MgO is over 150% of the measured depth."}, "values": {"host_band_gap_eV": 1.01, "stable_charges": [0, -1], "further_charges_may_be_stable": true, "transition_levels": [{"charges": "0/-1", "above_valence_band_eV": 0.35, "below_conduction_band_eV": 0.66}], "capture_of_a_carrier": {"charge_before": 0, "captures": "electron", "zero_phonon_line_eV": 0.66, "mean_phonon_energy_meV": 26, "huang_rhys_factor": null, "classical_barrier_to_nonradiative_capture_eV": 0.13, "emission_peak_if_radiative_eV": 0.38, "emission_width_at_300_K_eV": 0.29}}}}, "formation_energy_from_the_elements_in_mid_gap": {"about": "The guest comes from its element at 0 K, and any atom that it replaces returns to its own, so no compound limits their chemical potentials. The Fermi level is in the middle of HSE06's gap, and each method has its own lowest charge there. The elements have r²SCAN's structures and magnetic orders in each method, but for weak moments and moves worth under 0.05 eV, and any change that r²SCAN found in a larger supercell is added in each. Unless it's noted otherwise, the r²SCAN and rev-vdW-DF2 values are VASP's, shifted by our DFT code's difference from it on single points in r²SCAN. The HSE06 value comes from the same code and supercells as its levels, with no dispersion forces. The rev-vdW-DF2 value comes from single points in VASP on r²SCAN's structures and spins, at each charge within 0.5 eV of the lowest in r²SCAN. HSE06's and rev-vdW-DF2's formation energies haven't been checked against measurements.", "r²SCAN+rVV10": {"program": "VASP, shifted towards our DFT code", "charge": -1, "energy_eV": 2.53}, "HSE06": {"program": "our DFT code", "charge": -1, "energy_eV": 2.95, "by_charge_with_fermi_level_at_valence_band_top_eV": {"0": 3.03, "−1": 3.39}}, "rev-vdW-DF2": {"program": "VASP, shifted towards our DFT code", "charge": -1, "energy_eV": 2.34}, "agreement": {"on_the_sign": "they agree", "spread_eV": 0.61, "spread_as_percent_of_the_mean_size": 23}}, "explaining_quantities": {"about": "These are for the first supercell, and the charges that came out stable, except those whose energy is only an estimate. Each functional relaxes from the last one's structure, and stops once it's predicted to gain under 8 meV more (16 in r²SCAN, after its first step), so distances may be a few hundredths of an Å off its own minimum, or still the last one's. One k-point can split bonds that should be equal, by as much as 6% for a soft centre in a narrow gap, and so a splitting of that size doesn't show a real distortion. A guest's move off its site may be false too. Orbitals are Kohn–Sham ones at the supercell's one k-point, which misses the band edges, and count from that functional's own valence-band top with no correction for the cell's charge, so they aren't transition levels. The nearest atoms needn't all be bonded.", "host_band_edges_on_r²SCAN+rVV10's_structure_with_the_mean_potentials_aligned": {"r²SCAN+rVV10": {"valence_band_top_eV": 0.0, "conduction_band_bottom_eV": 0.5}, "HSE06": {"valence_band_top_eV": -0.2, "conduction_band_bottom_eV": 0.67}}, "host_static_permittivity_in_r²SCAN_principal_values": [16.3, 16.3, 16.3], "r²SCAN+rVV10": {"moments_and_shares": "within VASP's atomic spheres", "by_charge": {"0": {"nearest_atoms_Å": {"Ga": [1.88, 1.94], "Sb": [2.05, 3.27]}, "largest_move_of_a_host_atom_Å": 0.8, "percent_of_the_trapped_carrier_on_the_guest": 9}, "-1": {"nearest_atoms_Å": {"Ga": [1.87, 1.93], "Sb": [2.11, 3.15]}, "largest_move_of_a_host_atom_Å": 0.81, "the_cell's_moment_μB": 0, "highest_filled_orbital": {"eV": -0.13, "percent_on_the_guest": 6}, "lowest_empty_orbital": {"eV": 1.22, "percent_on_the_guest": 0}}}}, "HSE06": {"moments_and_shares": "Hirshfeld's and Voronoi's, in our DFT code", "by_charge": {"0": {"nearest_atoms_Å": {"Ga": [1.88, 1.92], "Sb": [2.02, 3.32]}, "largest_move_of_a_host_atom_Å": 0.83, "the_cell's_moment_μB": 1, "moment_on_the_guest_μB": 0.07, "highest_filled_orbital": {"eV": -0.23, "percent_on_the_guest": 3}, "lowest_empty_orbital": {"eV": 0.58, "percent_on_the_guest": 6}}, "-1": {"nearest_atoms_Å": {"Ga": [1.85, 1.91], "Sb": [2.08, 3.19]}, "largest_move_of_a_host_atom_Å": 0.81, "the_cell's_moment_μB": 0, "highest_filled_orbital": {"eV": -0.16, "percent_on_the_guest": 5}, "lowest_empty_orbital": {"eV": 1.62, "percent_on_the_guest": 0}}}}, "DD-RSH-CAM": {"moments_and_shares": "Hirshfeld's and Voronoi's, in our DFT code", "by_charge": {"0": {"nearest_atoms_Å": {"Ga": [1.87, 1.92], "Sb": [2.02, 3.3]}, "largest_move_of_a_host_atom_Å": 0.82, "the_cell's_moment_μB": 1, "moment_on_the_guest_μB": 0.07, "highest_filled_orbital": {"eV": -0.21, "percent_on_the_guest": 2}, "lowest_empty_orbital": {"eV": 0.51, "percent_on_the_guest": 6}}, "-1": {"nearest_atoms_Å": {"Ga": [1.85, 1.91], "Sb": [2.08, 3.18]}, "largest_move_of_a_host_atom_Å": 0.8, "the_cell's_moment_μB": 0, "highest_filled_orbital": {"eV": -0.15, "percent_on_the_guest": 5}, "lowest_empty_orbital": {"eV": 1.61, "percent_on_the_guest": 0}}}}}, "structure": {"host": {"relaxed_in": "r²SCAN+rVV10", "relaxed_by": "our DFT code", "cell": {"a": 6.105}, "sites": [["Ga", "4a", 0, 0, 0], ["Sb", "4c", 0.25, 0.25, 0.25]], "starting_structure": "a calculated one from the Materials Project"}, "defect_in_r²SCAN+rVV10": {"supercell_vectors_Å": [[9.157, 0.0, -9.157], [0.0, 9.157, -9.157], [9.157, 9.157, 0.0]], "the_16_nearest_atoms_from_the_guest_by_charge_Å": {"0": [["Ga", 0.92, 1.56, -0.51], ["Ga", -1.54, -0.96, -0.66], ["Sb", -0.77, -0.08, 1.9], ["Sb", 2.63, 0.2, -1.93], ["Sb", -0.36, -2.88, -1.96], ["Ga", 1.14, -1.4, 3.07], ["Sb", -0.53, 3.3, -1.8], ["Ga", 1.16, -1.34, -3.48], ["Sb", 2.52, -2.74, 1.26], ["Sb", -3.5, 0.33, -1.83], ["Ga", -2.09, 1.93, 2.89], ["Sb", 2.46, 3.13, 1.14], ["Ga", 4.08, -1.26, -0.28], ["Ga", -2.01, 1.83, -3.42], ["Sb", -3.31, -2.68, 1.11], ["Ga", 1.07, -4.32, -0.27]], "-1": [["Ga", 0.81, 1.62, -0.46], ["Ga", -1.57, -0.89, -0.69], ["Sb", -1.01, -0.15, 1.85], ["Sb", 2.49, 0.23, -1.92], ["Ga", 0.95, -1.31, 3.1], ["Sb", -0.49, -2.87, -1.95], ["Sb", 2.36, -2.68, 1.31], ["Sb", -0.68, 3.31, -1.77], ["Ga", 1.03, -1.33, -3.47], ["Sb", 2.24, 3.1, 1.25], ["Sb", -3.62, 0.33, -1.76], ["Ga", -2.1, 1.95, 2.85], ["Ga", 3.92, -1.22, -0.25], ["Ga", 0.93, -4.29, -0.22], ["Ga", -2.18, 1.85, -3.38], ["Sb", -3.53, -2.75, 0.98]]}}}, "notes": {"on all the methods": ["Charges from −1 to −3 were calculated, and 0 only with a trapped hole, in a supercell of 54 atoms whose images lie 12.9 Å apart. There, at one mean-value k-point, away from Γ, VASP relaxed 29 defect structures with PBEsol, and then, with r²SCAN+rVV10, the best at each charge that the defect held. A relaxation stops, often at its first step in the second functional, once it is predicted to gain under 4 meV more in the first or 8 meV in the second (16 after its first step), and that gain is counted. One that runs out of steps may have up to 50 meV left. The size correction (after Kumagai and Oba) uses a static permittivity of 16.3. Across a direct gap of only 0.53 eV that permittivity may be too large, and so the correction too small. Of the structures in PBEsol, 12 began from random places, at a charge of −1. Where PBEsol left other forms near the best there, the lowest few were relaxed in r²SCAN+rVV10 too. Last, three in PBEsol began from the best structure of a nearby charge. That stage found no clearly lower state that is counted.", "No run was made at a positive charge, since the search stops where PBEsol shows no level of the defect's own for more holes, so such a state isn't ruled out.", "Only its likeliest places and some random ones were calculated, so a lower one may have been missed.", "A guest that takes a host atom's site, and leaves that atom between the others, can count as this defect too, but the search often misses such forms. The values aren't compared with those of the two as separate defects, which may cost less.", "Only the nearest neighbours are listed, so longer bonds may be left out.", "Every value leaves out spin–orbit coupling, which in r²SCAN+rVV10 narrows the host's gap by 0.22 eV (42%).", "The host was relaxed with its symmetry kept. On a coarser k-mesh that both codes took, VASP's gap with the supercell's PAW files differs from our DFT code's in HSE06 by +0.007 eV (+0.8%), and in DD-RSH-CAM by +0.060 eV (+5.9%). The conduction-band bottom is set by our DFT code's gap, so depths below it from VASP's cells would change by as much against VASP's own.", "DD-RSH-CAM's share of exact exchange comes from the electronic permittivity in r²SCAN, and wasn't made self-consistent. Fitted to the screening in the random-phase approximation on r²SCAN's bands, its inverse range is 1.16 Å⁻¹.", "The search can still miss a lower structure. In 91 settled defects of a random sample, twelve further random starting structures at each charge that they held lowered the least energy at some Fermi level by over 0.1 eV in 11, in r²SCAN's first supercell. The median of those falls was 0.4 eV (17% of the gap), and the largest 1.9 eV. Counting unstable charges too, 27 of 424 states fell by over 0.1 eV. This record's values include no such further random structures.", "To scale any error here, 0.1 eV is 11% of this crystal's gap in HSE06. The tests and other runs of ours that the methods' notes cite mostly used earlier builds of the programs."], "on r²SCAN+rVV10": ["Aligned by the mean electrostatic potential, HSE06's valence-band top lies 0.20 eV below r²SCAN+rVV10's, and its conduction-band bottom 0.18 eV above r²SCAN+rVV10's, whose gap is 0.50 eV with the supercell's settings. Unless it is said below, a deep level stays put while those edges move, so its depth changes by that edge's shift.", "With r²SCAN+rVV10, VASP also relaxed the states that are stable or nearly so in a larger supercell, of 128 atoms whose images lie 17.3 Å apart, and corrected them likewise. That changed their energies by +0.04 eV at 0 with the hole trapped and +0.11 eV at −1. In that cell they and the perfect crystal were last relaxed with four k-points in place of one, which by itself changed their energies by up to 0.04 eV, except that a state with a trapped or a widely spread carrier kept one, and takes that change from a state without it. The results include those changes, while the structures and the relaxation that follows a capture are the first cell's. Any other charge takes the change of the nearest one that was repeated without a trapped carrier. Counting from the valence-band top, the first cell alone gave (0/−1) at 0.27 eV. A still larger cell might move the formation energy by up to as much again, either way.", "At the level (0/−1) the hole is localised on and around one Sb (one with 3 Ga neighbours). Its energy is taken from the orbital that it empties, in the distorted cell with that orbital filled, since r²SCAN would spread it out, and moves with the valence-band top from r²SCAN to HSE06. It isn't known whether the defect can turn positive, since no starting structure put a second hole into the first one's distortion.", "At a charge of −1, it has 2 Ga at 1.87 to 1.93 Å and 1 Sb at 2.11 Å, and one Sb atom has moved 0.8 Å away from it. At a charge of 0 the defect has the localised hole. 26% of its orbital is on one Sb, with 12% on another Sb, 9% on one N and 8% on one Ga, up to 6.4 Å away. The first Sb's 3 bonds to Ga, of 2.57 to 2.70 Å, lengthen by between 0.00 and 0.12 Å. The Sb moves 0.21 Å relative to those neighbours.", "At a charge of −3 it or the atoms near it can rearrange, but the best such structure that was found misses being stable by 0.74 eV where it comes nearest: it has 4 Ga at 2.00 Å.", "From its element at 0 K, whatever else that would form, it costs 1.03 eV less.", "The following capture's numbers are only for information, and aren't settled, since the carrier is loosely trapped, and in an earlier test in GaN such a one's emission came out 0.8 eV too low, or 23% of its gap. At a charge of 0 the defect can capture an electron from the conduction-band bottom, which frees 0.53 eV. The atoms then move, by 4.8 amu^½ Å in mass-weighted distance, and give 0.25 eV to phonons, so the emission peaks at 0.28 eV. Of that relaxation, 0.04 eV is the correction for the cell's size, mostly for the ions' polarisation beyond it. The motion and its forces are only those within the cell. By the forces that set off that motion, the phonons' mean energy is 24 meV, and so the Huang–Rhys factor is 10. That makes the band 0.18 eV wide at half its height in the cold, and 0.28 eV at 300 K. The two states' parabolas cross 0.08 eV up, which is the classical barrier to capture without light. Any error in HSE06's gap passes into these energies.", "With the Fermi level at the valence-band top, the formation energy is 6.05 eV at a charge of −2. By these runs that charge is never stable, and in a larger cell the defect may not keep it.", "N₂ is taken as no richer than at 1000 K and 1 bar, and all else is at 0 K.", "In GaN, two holes that spread as far over their neighbours as this one still came out about 0.2 eV too deep, or 6% of its gap, in the larger supercell.", "The chemical potentials rest on energies at 0 K in r²SCAN+rVV10, by our DFT code, of the elements, the host and any competing phases, each relaxed within its symmetry and searched for lower magnetic states in small cells. Those phases were picked from lists of known and predicted crystals by earlier calculations and learned potentials' estimates, so one may have been missed. Unmeasured cells that seem to be only the host with a little of the guest weren't counted."], "on HSE06": ["Our DFT code then relaxed the perfect cell and four of the defect's structures in HSE06, on the same lattice but without dispersion forces. The perfect cell's atoms hardly moved. The valence-band top is the perfect cell's highest level, moved by HSE06's step from its k-point to the true top, and the gap of 0.9 eV is HSE06's by our DFT code.", "At each structure's end our DFT code searched for a lower electronic state, with the net spin free. The atoms were held in that search, so it can miss a state that is lower only once they have moved. For the states that count it found none more than 0.03 eV lower.", "With r²SCAN+rVV10, VASP also relaxed the states that are stable or nearly so in a larger supercell, of 128 atoms whose images lie 17.3 Å apart, and corrected them likewise. That changed their energies by +0.04 eV at 0 and +0.11 eV at −1. In that cell they and the perfect crystal were last relaxed with four k-points in place of one, which by itself changed their energies by up to 0.04 eV, except that a state with a trapped or a widely spread carrier kept one, and takes that change from a state without it. HSE06 wasn't run in that cell, and its energies at those charges are given the same changes. Any other charge takes the change of the nearest one that was repeated without a trapped carrier. Where its own hole is spread and not trapped, that state takes the change of the one without it.", "As the Fermi level rises through the gap, the defect's charge goes from 0 to −1. (0/−1) lies 0.36 eV above the valence-band top and 0.52 eV below the conduction-band bottom. No positive state was found to be stable in the gap (but no starting structure put a second hole into the first one's distortion).", "Counting from the valence-band top, the study from r²SCAN+rVV10's energies, in the same gap, has (0/−1) at 0.35 eV. That study's energy at a charge of 0 isn't plain r²SCAN's, whose self-interaction tends to spread a carrier. The trapped hole's energy is taken from its orbital, as calculated in the same structure without that carrier.", "At a charge of −1, it has 2 Ga at 1.85 to 1.91 Å and 1 Sb at 2.08 Å, and one Ga atom has moved 0.8 Å towards it. At a charge of 0, with one unpaired electron and 39% of the atoms' spin on one Sb, it has 2 Ga at 1.88 to 1.92 Å and 1 Sb at 2.02 Å, and one Sb atom has moved 0.8 Å away from it.", "At a charge of −3 it can rearrange, but the best such structure that was found misses being stable by 0.75 eV where it comes nearest: it has 4 Ga at 1.99 Å.", "The defect's own relaxation in HSE06 gained 0.03 eV at 0, 0.04 eV at −1, 0.02 eV at −2 and 0.02 eV at −3. With self-interaction taken out, the study in r²SCAN traps a hole 0.35 eV from the valence-band top, at a charge of 0. Methods can differ by half an eV or more on such a carrier, even on one structure.", "At a charge of 0 the defect can capture an electron from the conduction-band bottom, which frees 0.52 eV. The atoms then move, by 5.6 amu^½ Å in mass-weighted distance, and give 0.32 eV to phonons, so the emission peaks at 0.20 eV. Of that relaxation, 0.04 eV is the correction for the cell's size, mostly for the ions' polarisation beyond it. The motion and its forces are only those within the cell. By the forces that set off that motion, the phonons' mean energy is 26 meV, and so the Huang–Rhys factor is 12. That makes the band 0.21 eV wide at half its height in the cold, and 0.31 eV at 300 K. The two states' parabolas cross 0.03 eV up, which is the classical barrier to capture without light. Any error in HSE06's gap passes into these energies. Stiff modes rule the phonons' mean energy, so the Huang–Rhys factor is a lower bound. By these energies so much of what the capture frees goes to phonons that it would hardly give light, so its peak and width are only for information. This hybrid's light, as it's calculated here, wasn't checked against measurement. This capture's relaxation rests on one k-point in the first supercell, and has no usable check on more. ", "The search can miss holes that are trapped on separate anions, and the hybrid was given a further start for them only where its notes say so, on one choice of atoms. So a state with several holes may lie lower than any here, by some tenths of an eV or more, which would move or add levels on the valence band's side."], "on DD-RSH-CAM": ["Our DFT code then relaxed the perfect cell and four of the defect's structures in DD-RSH-CAM, on the same lattice but without dispersion forces. The perfect cell's atoms hardly moved. The valence-band top is the perfect cell's highest level, moved by DD-RSH-CAM's step from its k-point to the true top, and the gap of 1.0 eV is DD-RSH-CAM's by our DFT code. DD-RSH-CAM's share of exact exchange falls from 100% at short range to 7% at long range, which is the inverse of the crystal's electronic permittivity, and is half way between at 0.4 Å.", "At each structure's end our DFT code searched for a lower electronic state, with the net spin free. The atoms were held in that search, so it can miss a state that is lower only once they have moved. For the states that count it found none more than 0.03 eV lower.", "With r²SCAN+rVV10, VASP also relaxed the states that are stable or nearly so in a larger supercell, of 128 atoms whose images lie 17.3 Å apart, and corrected them likewise. That changed their energies by +0.04 eV at 0 and +0.11 eV at −1. In that cell they and the perfect crystal were last relaxed with four k-points in place of one, which by itself changed their energies by up to 0.04 eV, except that a state with a trapped or a widely spread carrier kept one, and takes that change from a state without it. DD-RSH-CAM wasn't run in that cell, and its energies at those charges are given the same changes. Any other charge takes the change of the nearest one that was repeated without a trapped carrier. Where its own hole is spread and not trapped, that state takes the change of the one without it.", "As the Fermi level rises through the gap, the defect's charge goes from 0 to −1. (0/−1) lies 0.35 eV above the valence-band top and 0.66 eV below the conduction-band bottom. No positive state was found to be stable in the gap (but no starting structure put a second hole into the first one's distortion).", "Counting from the valence-band top, the study from r²SCAN+rVV10's energies, in HSE06's gap of 0.9 eV, has (0/−1) at 0.35 eV. That puts (0/−1) 0.53 eV below HSE06's conduction-band bottom. That study's energy at a charge of 0 isn't plain r²SCAN's, whose self-interaction tends to spread a carrier. The trapped hole's energy is taken from its orbital, as calculated in the same structure without that carrier.", "At a charge of −1, it has 2 Ga at 1.85 to 1.91 Å and 1 Sb at 2.08 Å, and one Sb atom has moved 0.8 Å away from it. At a charge of 0, with one unpaired electron and 37% of the atoms' spin on one Sb, it has 2 Ga at 1.87 to 1.92 Å and 1 Sb at 2.02 Å, and one Sb atom has moved 0.8 Å away from it.", "At a charge of −3 it can rearrange, but the best such structure that was found misses being stable by 0.35 eV where it comes nearest: it has 4 Ga at 1.99 Å.", "The defect's own relaxation in DD-RSH-CAM gained 0.04 eV at 0, 0.04 eV at −1, 0.04 eV at −2 and 0.04 eV at −3. With self-interaction taken out, the study in r²SCAN traps a hole 0.35 eV from the valence-band top, at a charge of 0. Methods can differ by half an eV or more on such a carrier, even on one structure.", "At a charge of 0 the defect can capture an electron from the conduction-band bottom, which frees 0.66 eV. The atoms then move, by 5.7 amu^½ Å in mass-weighted distance, and give 0.28 eV to phonons, so the emission peaks at 0.38 eV. Of that relaxation, 0.04 eV is the correction for the cell's size, mostly for the ions' polarisation beyond it. The motion and its forces are only those within the cell. By the forces that set off that motion, the phonons' mean energy is 26 meV. That makes the band 0.20 eV wide at half its height in the cold, and 0.29 eV at 300 K. The two states' parabolas cross 0.13 eV up, which is the classical barrier to capture without light. Any error in DD-RSH-CAM's gap passes into these energies. Stiff modes rule the phonons' mean energy, and far softer ones the atoms' motion, so that Huang–Rhys factor can't be trusted. This hybrid's light, as it's calculated here, wasn't checked against measurement. This capture's relaxation rests on one k-point in the first supercell, and has no usable check on more. ", "The search can miss holes that are trapped on separate anions, and the hybrid was given a further start for them only where its notes say so, on one choice of atoms. So a state with several holes may lie lower than any here, by some tenths of an eV or more, which would move or add levels on the valence band's side."]}, "run_times": ["HSE06 single point, with a search for lower states, in our DFT code, 2 runs (54 to 55 atoms): 203 to 432 s each on 8 vCPUs (AMD EPYC).", "HSE06 relaxation, with a search for lower states, in our DFT code, 5 runs (54 to 55 atoms): 311 to 2,869 s each on 8 vCPUs (AMD EPYC, Intel Xeon).", "HSE06 band edges of the host in our DFT code (2 atoms): 21 s on 16 vCPUs (AMD EPYC).", "DD-RSH-CAM single point, with a search for lower states, in our DFT code, 2 runs (54 to 55 atoms): 241 to 1,035 s each on 8 vCPUs (AMD EPYC, Intel Xeon).", "DD-RSH-CAM relaxation, with a search for lower states, in our DFT code, 5 runs (54 to 55 atoms): 381 to 5,448 s each on 8 vCPUs (AMD EPYC, Intel Xeon).", "DD-RSH-CAM band edges of the host in our DFT code (2 atoms): 24 s on 16 vCPUs (AMD EPYC).", "HSE06 single point of a reference in our DFT code (2 atoms): 8 s on 8 vCPUs (AMD EPYC).", "r²SCAN+rVV10 single point, with a search for lower states, in our DFT code, 3 runs (54 to 55 atoms): 64 to 169 s each on 8 vCPUs (AMD EPYC).", "r²SCAN+rVV10 single point of a reference in our DFT code (2 atoms): 3 s on 8 vCPUs (AMD EPYC)."]}